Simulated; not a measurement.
{"formula": "InGaSeS2", "space_group": "Cmc2_1", "property": "lattice thermal conductivity", "of": {"temperature_K": 300}, "method": {"name": "the phonons' Boltzmann equation with three-phonon, four-phonon and isotope scattering, and wave-like tunnelling between branches, on forces from r²SCAN+rVV10", "program": "The DFT code, phono3py 4.13 and FourPhonon 1.3, with our own scripts for the force constants", "known_error": "In our test of r²SCAN+rVV10 near 300 K on 14 crystals of layers or chains, and none of molecules, it was typically a factor of 1.4 from the measured value, and mostly too high."}, "notes": ["Se and S are ordered here on sites with like surroundings, over which a real sample may mix them at random. The conductivity is the ordered model's. Scattering by disorder is left out, so the disordered alloy's may be several times lower, above all where it mixes unlike masses.", "The conductivity is a mean over directions, for the perfect lattice as it is at 0 K, whether or not that survives to this temperature.", "The force constants were fitted to the forces in 142 randomly displaced supercells, with Born charges found by perturbation theory with r²SCAN.", "Across weak bonds the value is the least sure: in three layered crystals, other random supercells moved it by 11 to 24%, and the ratio of the best direction to the worst by up to 37%.", "The strongest bonds set the cubic forces' share, which says little of a loosely held atom.", "The carriers' medians are weighted by the heat that each mode carries, and that of the free path needn't be the product of the other two. These medians follow whichever modes still carry the heat, so more scattering can raise them.", "The carriers' speed along a direction is only its part that way, and the figures that name no direction are of the mean.", "Branches are counted from the lowest at each wavevector.", "The phonons' mesh has 918 wavevectors, and a listed mode's share of the heat is that of all its equivalent wavevectors together. The modes nearest Γ also stand for the longer waves that the mesh misses, so their shares, and those of the lowest frequencies, depend on the mesh.", "Tunnelling between branches is in the conductivity, and is left out of the shares of the heat and of the medians.", "An element's sites are numbered in the order in which the structure lists them.", "Wavevectors q are in the reciprocal axes of the conventional cell. After ≡ comes the shortest equivalent one.", "The remaining notes are on the crystal's structure and ground state.", "The gap in r²SCAN+rVV10 is typically 20 to 30% too narrow, by our tests."], "structure": {"cell": {"a": 3.846, "b": 19.529, "c": 6.216}, "sites": [["In", "4a", 0, 0.1689, 0], ["Ga", "4a", 0, 0.3827, 0.0529], ["Se", "4a", 0, 0.0609, 0.7096], ["S", "4a", 0, 0.2794, 0.2396], ["S", "4a", 0, 0.3914, 0.6948]], "relaxed_in": "r²SCAN+rVV10", "starting_structure": "a calculated one, made by putting other elements into a structure from the Materials Project or the Crystallography Open Database and relaxing it with the learned potential PET-OMat"}, "values": {"conductivity_W_per_m_K": 4.6, "conductivity_by_axis_W_per_m_K": {"a": 6.7, "b": 1.1, "c": 5.9}, "isotopically_pure_conductivity_W_per_m_K": 4.6, "conductivity_in_100_nm_grains_W_per_m_K": 2.6, "conductivity_by_axis_within_one_100_nm_grain_W_per_m_K": {"a": 4.0, "b": 0.5, "c": 3.1}, "frequency_below_which_heat_is_carried_in_100_nm_grains_cm-1": {"50%": 50, "90%": 109}, "percent_of_heat_by_the_lowest_three_branches_in_100_nm_grains": 61, "lattice_thermal_diffusivity_mm2_per_s": 2.8, "isochoric_heat_capacity_MJ_per_m3_K": 1.63, "heat_carriers": {"median_free_path_nm": 77, "median_speed_km_per_s": 2.1, "median_lifetime_ps": 31, "percent_of_heat_capacity_that_carries_half_the_heat": 0.72}, "heat_carriers_along_the_best_direction": {"median_speed_km_per_s": 1.7, "median_lifetime_ps": 24, "percent_of_heat_capacity_that_carries_half_the_heat": 0.77}, "heat_carriers_along_the_worst_direction": {"median_speed_km_per_s": 1.4, "median_lifetime_ps": 72, "percent_of_heat_capacity_that_carries_half_the_heat": 0.09}, "frequency_below_which_heat_is_carried_cm-1": {"50%": 36, "90%": 96}, "percent_of_heat_by_frequency_cm-1": {"0 to 40": 59, "40 to 60": 20, "60 to 80": 7, "80 to 100": 6, "100 to 120": 4, "over 120": 5}, "percent_of_heat_by_branch": {"1": 21, "2": 28, "3": 27, "4": 4, "5": 3, "6": 3, "7 to 30": 14}, "modes_that_carry_the_most_heat": [{"branch": 3, "at": "q = (0, 1/3, 1/9)", "equivalent_wavevectors": 4, "frequency_cm-1": 31, "speed_km_per_s": 4.6, "lifetime_ps": 60, "percent_of_heat": 3.6}, {"branch": 3, "at": "q = (0, 0, 1/9)", "equivalent_wavevectors": 2, "frequency_cm-1": 30, "speed_km_per_s": 4.9, "lifetime_ps": 82, "percent_of_heat": 3.5}, {"branch": 2, "at": "q = (1/17, 1/3, 1/9)", "equivalent_wavevectors": 8, "frequency_cm-1": 25, "speed_km_per_s": 2.7, "lifetime_ps": 88, "percent_of_heat": 3.2}, {"branch": 3, "at": "q = (1/17, 0, 0)", "equivalent_wavevectors": 2, "frequency_cm-1": 24, "speed_km_per_s": 4.6, "lifetime_ps": 100, "percent_of_heat": 3.1}, {"branch": 3, "at": "q = (1/17, 1/3, 0)", "equivalent_wavevectors": 4, "frequency_cm-1": 28, "speed_km_per_s": 4.0, "lifetime_ps": 58, "percent_of_heat": 2.6}, {"branch": 3, "at": "q = (1/17, 1/3, 1/9)", "equivalent_wavevectors": 8, "frequency_cm-1": 37, "speed_km_per_s": 4.0, "lifetime_ps": 32, "percent_of_heat": 2.5}, {"branch": 2, "at": "q = (1/17, 0, 1/9)", "equivalent_wavevectors": 4, "frequency_cm-1": 23, "speed_km_per_s": 2.9, "lifetime_ps": 100, "percent_of_heat": 2.4}, {"branch": 3, "at": "q = (1/17, 0, 1/9)", "equivalent_wavevectors": 4, "frequency_cm-1": 36, "speed_km_per_s": 4.3, "lifetime_ps": 38, "percent_of_heat": 2.0}], "heat_capacity_weighted_anharmonic_linewidth_percent_of_frequency": 2.0, "cubic_forces_at_classical_thermal_displacements_percent_of_harmonic": 18, "four_phonon_percent_of_heat_carrying_phonons_scattering": 6, "tunnelling_percent_of_conductivity": 2}, "ground_state": {"method": "r²SCAN+rVV10", "program": "dft", "energy_above_hull_meV_per_atom": 0, "magnetic_order": "none"}, "notes_on_the_results": {"notes": ["The conductivity would be 7% higher without four-phonon scattering, and 2% lower in the relaxation-time approximation.", "Our own correction for the longest sound waves, which phono3py's mesh samples poorly, gives 13% of the conductivity.", "The grains' walls are taken to scatter every phonon. The conductivity in grains includes 0.09 W/(m K) of tunnelling, which was calculated again with the walls' scattering added to the modes' widths. The values by axis within one grain include tunnelling.", "By the fitted force constants, the lowest optical mode at Γ is 40 cm⁻¹, moving the atoms mostly along a, with 45% of its kinetic energy on In, 21% on Se, 20% on Ga and 14% on S; and the lowest mode of the waves that double the cell, at the zone-boundary point q = (1, 0, 0) ≡ (0, 1, 0), is 18 cm⁻¹, moving the atoms mostly along c, with 37% of its kinetic energy on In, 21% on Ga, 21% on Se and 20% on S (11% on S1). Under 40 cm⁻¹ the fit can be off by tens of cm⁻¹, and can hide a weak instability. A mode can be low because its atoms are heavy, so these shares needn't show which atom is held most loosely.", "A separate calculation of its harmonic spectrum, by frozen waves, found no imaginary mode at its own wavevectors."]}, "run_times": {"this_property": ["Drawing of randomly displaced supercells: 2 s on 4 vCPUs (AMD EPYC).", "r²SCAN+rVV10 single point, 146 runs: from 4 s (30 atoms, 10 k-points) to 29 s (50 atoms, 24 k-points) on 16 vCPUs (AMD EPYC), summing to 28 min.", "r²SCAN DFPT permittivity and Born charges with their ground state (10 atoms, 60 k-points, further k-points of its own for the field's response): 18 s on 16 vCPUs (AMD EPYC).", "phono3py and FourPhonon, phonon Boltzmann transport with three-phonon scattering and randomly sampled four-phonon processes, after a fit of force constants to given forces (10 atoms, 918 three-phonon q-points): 5.5 min on 16 vCPUs (AMD EPYC).", "Together these used 9.1 vCPU-hours."]}}